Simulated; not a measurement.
{"formula": "LaSn2Bi", "space_group": "P4/mmm", "property": "Bader charges", "method": {"name": "r²SCAN+rVV10, with Bader's analysis of the density", "program": "our DFT code", "known_error": "In our tests on over 100 crystals, our DFT code's and VASP's mean charges of an element differed by 0.01 e in the median, and by about 0.3 e at most, in perchlorates, where our DFT code's match a calculation with all the electrons."}, "notes": ["A Bader charge is not an oxidation state: in a salt it's usually smaller, and in an alloy it also counts how the atoms share the space.", "Our own script averages the atoms' charges, and gives any maximum of the density on a bond between two like atoms of a non-metal or metalloid to those atoms.", "Electrons between the atoms, as in an electride, count as an atom's unless the density has a maximum there.", "The values leave out spin–orbit coupling."], "values": {"mean_charges_e": {"La": 1.38, "Sn": -0.41, "Bi": -0.57}, "mean_basin_volumes_Å3": {"La": 23.2, "Sn": 29.5, "Bi": 31.9}}, "structure": {"cell": {"a": 4.77, "c": 5.016}, "sites": [["La", "1a", 0, 0, 0], ["Sn", "2e", 0, 0.5, 0.5], ["Bi", "1c", 0.5, 0.5, 0]], "relaxed_in": "r²SCAN+rVV10", "starting_structure": "a calculated one from the Alexandria database"}, "ground_state": {"method": "r²SCAN+rVV10", "program": "our DFT code", "energy_above_hull_meV_per_atom": 58, "magnetic_order": "none"}, "run_times": {"this_property": ["Our DFT code, r²SCAN+rVV10 single point with Bader charges (4 atoms, 1,764 k-points): 33 s on 4 vCPUs (Intel Xeon)."]}}